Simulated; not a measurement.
{"formula": "LaAuOS", "space_group": "Cmme", "property": "lattice thermal conductivity", "of": {"temperature_K": 600}, "method": {"name": "the phonons' Boltzmann equation with three-phonon, four-phonon and isotope scattering, and wave-like tunnelling between branches, on forces from r²SCAN", "program": "The DFT code, phono3py 4.13 and FourPhonon 1.3, with our own scripts for the force constants", "known_error": "In our test of r²SCAN near 300 K on 7 crystals with such strongly damped phonons, it was typically a factor of 1.4 from the measured value, and mostly too low."}, "notes": ["The crystal is taken as perfectly ordered, and any mixing of its elements on one kind of site, as in a solid solution, would usually lower the conductivity, and greatly if their masses differ widely.", "The conductivity is a mean over directions, for the perfect lattice as it is at 0 K, whether or not that survives to this temperature.", "The force constants were fitted to the forces in 140 randomly displaced supercells, with Born charges found by perturbation theory with r²SCAN.", "The strongest bonds set the cubic forces' share, which says little of a loosely held atom.", "The carriers' medians are weighted by the heat that each mode carries, and that of the free path needn't be the product of the other two. These medians follow whichever modes still carry the heat, so more scattering can raise them.", "The carriers' speed along a direction is only its part that way, and the figures that name no direction are of the mean.", "Branches are counted from the lowest at each wavevector.", "The phonons' mesh has 1,134 wavevectors, and a listed mode's share of the heat is that of all its equivalent wavevectors together. The modes nearest Γ also stand for the longer waves that the mesh misses, so their shares, and those of the lowest frequencies, depend on the mesh. The four-phonon rates are sampled at random, so the lifetime and share of a mode that is scattered mostly that way can be far off.", "Tunnelling between branches is in the conductivity, and is left out of the shares of the heat and of the medians.", "Wavevectors q are in the reciprocal axes of the conventional cell.", "The values leave out spin–orbit coupling.", "The remaining notes are on the crystal's structure and ground state.", "In our tests on compounds of Rh, Ir, Pd, Pt or Au with oxygen or a halogen, the gap in r²SCAN was typically 30 to 50% narrower than HSE06's, which may itself be too wide.", "With spin–orbit coupling a gap in r²SCAN is usually too narrow, so it needn't be nearer the real one than the gap without."], "caution": "Some of these results are doubtful; see the notes after them.", "structure": {"cell": {"a": 5.86, "b": 5.868, "c": 9.093}, "sites": [["La", "4g", 0, 0.25, 0.3678], ["Au", "4e", 0.25, 0.25, 0], ["O", "4b", 0.25, 0, 0.5], ["S", "4g", 0, 0.25, 0.7951]], "relaxed_in": "r²SCAN", "starting_structure": "a calculated one from the Open Quantum Materials Database"}, "values": {"conductivity_W_per_m_K": 1.9, "conductivity_by_axis_W_per_m_K": {"a": 2.1, "b": 2.6, "c": 0.92}, "isotopically_pure_conductivity_W_per_m_K": 1.9, "conductivity_in_100_nm_grains_W_per_m_K": 1.6, "conductivity_by_axis_within_one_100_nm_grain_W_per_m_K": {"a": 1.9, "b": 2.3, "c": 0.56}, "frequency_below_which_heat_is_carried_in_100_nm_grains_cm-1": {"50%": 65, "90%": 348}, "percent_of_heat_by_the_lowest_three_branches_in_100_nm_grains": 41, "lattice_thermal_diffusivity_mm2_per_s": 0.9, "isochoric_heat_capacity_MJ_per_m3_K": 2.06, "heat_carriers": {"median_free_path_nm": 6.1, "median_speed_km_per_s": 1.8, "median_lifetime_ps": 3.8, "percent_of_heat_capacity_that_carries_half_the_heat": 3.4}, "heat_carriers_along_the_best_direction": {"median_speed_km_per_s": 1.5, "median_lifetime_ps": 3.4, "percent_of_heat_capacity_that_carries_half_the_heat": 3.1}, "heat_carriers_along_the_worst_direction": {"median_speed_km_per_s": 1.7, "median_lifetime_ps": 26, "percent_of_heat_capacity_that_carries_half_the_heat": 0.05}, "frequency_below_which_heat_is_carried_cm-1": {"50%": 54, "90%": 337}, "percent_of_heat_by_frequency_cm-1": {"0 to 50": 47, "50 to 100": 29, "100 to 150": 7, "150 to 200": 2, "200 to 250": 0, "250 to 300": 2, "300 to 350": 5, "350 to 400": 4, "over 400": 4}, "percent_of_heat_by_branch": {"1": 19, "2": 15, "3": 17, "4": 7, "5": 6, "6": 5, "7 to 24": 31}, "modes_that_carry_the_most_heat": [{"branch": 3, "at": "q = (0, 0, 1/7)", "equivalent_wavevectors": 2, "frequency_cm-1": 19, "speed_km_per_s": 3.5, "lifetime_ps": 70, "percent_of_heat": 3.8}, {"branch": 1, "at": "q = (0, 0, 1/7)", "equivalent_wavevectors": 2, "frequency_cm-1": 9, "speed_km_per_s": 1.7, "lifetime_ps": 230, "percent_of_heat": 2.8}, {"branch": 2, "at": "q = (0, 1/9, 0)", "equivalent_wavevectors": 2, "frequency_cm-1": 14, "speed_km_per_s": 2.0, "lifetime_ps": 87, "percent_of_heat": 2.1}, {"branch": 1, "at": "q = (1/9, 0, 0)", "equivalent_wavevectors": 2, "frequency_cm-1": 13, "speed_km_per_s": 1.9, "lifetime_ps": 76, "percent_of_heat": 1.6}, {"branch": 1, "at": "q = (0, 1/9, 0)", "equivalent_wavevectors": 2, "frequency_cm-1": 9, "speed_km_per_s": 1.5, "lifetime_ps": 120, "percent_of_heat": 1.6}, {"branch": 2, "at": "q = (1/9, 0, 1/7)", "equivalent_wavevectors": 4, "frequency_cm-1": 16, "speed_km_per_s": 1.8, "lifetime_ps": 56, "percent_of_heat": 1.6}, {"branch": 1, "at": "q = (0, 1/9, 1/7)", "equivalent_wavevectors": 4, "frequency_cm-1": 17, "speed_km_per_s": 2.2, "lifetime_ps": 23, "percent_of_heat": 1.0}, {"branch": 3, "at": "q = (1/9, 0, 0)", "equivalent_wavevectors": 2, "frequency_cm-1": 25, "speed_km_per_s": 3.5, "lifetime_ps": 14, "percent_of_heat": 1.0}], "heat_capacity_weighted_anharmonic_linewidth_percent_of_frequency": 6.5, "cubic_forces_at_classical_thermal_displacements_percent_of_harmonic": 26, "four_phonon_percent_of_heat_carrying_phonons_scattering": 26, "tunnelling_percent_of_conductivity": 10}, "ground_state": {"method": "r²SCAN", "program": "dft", "energy_above_hull_meV_per_atom": 0, "magnetic_order": "none"}, "notes_on_the_results": {"notes": ["The conductivity would be 59% higher without four-phonon scattering, and 3% lower in the relaxation-time approximation. The rise without four-phonon scattering is more than those collisions' share suggests, partly since it rests on modes with little other scattering, which are sampled coarsely.", "Our own correction for the longest sound waves, which phono3py's mesh samples poorly, gives 9% of the conductivity.", "The grains' walls are taken to scatter every phonon. The conductivity in grains includes 0.19 W/(m K) of tunnelling, which was calculated again with the walls' scattering added to the modes' widths. The values by axis within one grain include tunnelling.", "Tunnelling isn't calculated again for the mean values without four-phonon scattering and with one isotope of each element, but is held at 0.19 W/(m K).", "By the fitted force constants, the lowest optical mode at Γ is 40 cm⁻¹, moving the atoms mostly along b, with 51% of its kinetic energy on La and 45% on Au; and the lowest mode of the waves that double the cell, at q = (0, 0, 1/2), is 26 cm⁻¹, moving the atoms mostly along b, with 95% of its kinetic energy on Au. Under 40 cm⁻¹ the fit can be off by tens of cm⁻¹, and can hide a weak instability. A mode can be low because its atoms are heavy, so these shares needn't show which atom is held most loosely.", "At 600 K its phonons are strongly damped. Heat then also shifts their frequencies, which is left out, and can change the value by a third or more.", "A separate calculation of its harmonic spectrum, by frozen waves, found no imaginary mode at its own wavevectors."]}, "run_times": {"this_property": ["Drawing of randomly displaced supercells: 1 s on 4 vCPUs (AMD EPYC).", "r²SCAN single point, 130 runs: from 16 s (24 atoms, 12 k-points) to 35 s (40 atoms, 2×2×2 k-mesh) on 4 vCPUs (AMD EPYC), summing to 56 min.", "r²SCAN single point, 14 runs: from 11 s (24 atoms, 36 k-points) to 25 s (40 atoms, 3×3×3 k-mesh) on 16 vCPUs (AMD EPYC), summing to 3.6 min.", "r²SCAN DFPT permittivity and Born charges with their ground state (8 atoms, 144 k-points, 486-point k-mesh for the density and further k-points of its own for the field's response): 46 s on 16 vCPUs (AMD EPYC).", "phono3py and FourPhonon, phonon Boltzmann transport with three-phonon scattering and randomly sampled four-phonon processes, after a fit of force constants to given forces (8 atoms, 1,134 three-phonon q-points): 3.1 min on 16 vCPUs (AMD EPYC).", "Together these used 5.7 vCPU-hours."]}}